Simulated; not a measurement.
{"formula": "Rb3NaIr2O9", "space_group": "P6_3/mmc", "property": "electric field gradients and quadrupole couplings", "method": {"name": "r²SCAN", "program": "dft", "known_error": "These runs use the DFT code's usual PAW data, as the ground state did."}, "notes": ["The gradients are for atoms at rest. Vzz is the tensor's principal value of largest size. A coupling is the size of eQVzz/h, for the isotope's tabulated quadrupole moment Q (Stone, IAEA, INDC(NDS)-0833, 2021). A site's number counts its element's sites in the structure's order.", "Spin–orbit coupling is left out, which can move the gradients at and beside Ir. In our tests it moved some heavy elements' by next to nothing, and Bi's in Bi₂Se₃ by over half.", "The gradients are those of the magnetic state, whose order, uneven filling of the orbitals or slight distortion can give a site a gradient or an asymmetry that the structure's symmetry forbids. Where it makes a site's atoms differ, the largest is given. An NQR line leaves out the hyperfine field of that order, which would split it.", "The gradient at Ir depends on how its open d shell is filled, which spin–orbit coupling, left out here, can change. In our tests on four salts of Fe with nearly degenerate d orbitals, the splittings were mostly 1.6 to 3 times too large.", "The remaining notes are on the crystal's structure and ground state.", "Without a U, r²SCAN can turn an insulating oxide or halide with moments into a metal.", "The magnetic orders were compared without spin–orbit coupling, which is strong on Ir, and can change which is lowest.", "r²SCAN can give a metal moments that are too large, or that the real one lacks, and can choose the wrong order."], "caution": "The crystal's structure or ground state is in some doubt; see the notes after the results.", "values": {"sites": {"Rb1": {"Vzz_1e21_V_per_m2": 0.1, "asymmetry": 0.0, "isotope": "87Rb", "quadrupole_coupling_size_MHz": 0.31, "highest_NQR_line_MHz": 0.155}, "Rb2": {"Vzz_1e21_V_per_m2": 0.54, "asymmetry": 0.0, "isotope": "87Rb", "quadrupole_coupling_size_MHz": 1.75, "highest_NQR_line_MHz": 0.877}, "Na": {"Vzz_1e21_V_per_m2": 0.29, "asymmetry": 0.0, "isotope": "23Na", "quadrupole_coupling_size_MHz": 0.734, "highest_NQR_line_MHz": 0.367}, "Ir": {"Vzz_1e21_V_per_m2": -4.66, "asymmetry": 0.0, "Vzz_axis": "along c", "isotope": "191Ir", "quadrupole_coupling_size_MHz": 91.9, "highest_NQR_line_MHz": 46.0}, "O1": {"Vzz_1e21_V_per_m2": -9.19, "asymmetry": 0.12, "isotope": "17O", "quadrupole_coupling_size_MHz": 5.69, "highest_NQR_line_MHz": 1.7}, "O2": {"Vzz_1e21_V_per_m2": 6.17, "asymmetry": 0.3, "isotope": "17O", "quadrupole_coupling_size_MHz": 3.82, "highest_NQR_line_MHz": 1.13}}}, "structure": {"cell": {"a": 6.113, "c": 14.455}, "sites": [["Rb", "2b", 0, 0, 0.25], ["Rb", "4f", "1/3", "2/3", 0.0992], ["Na", "2a", 0, 0, 0], ["Ir", "4f", "1/3", "2/3", 0.6518], ["O", "6h", 0.5326, 0.0652, 0.25], ["O", "12k", 0.1841, 0.3682, 0.5903]], "relaxed_in": "r²SCAN", "starting_structure": "a guess, made by putting other elements into another crystal's structure, and relaxing or resizing it with learned potentials"}, "ground_state": {"method": "r²SCAN", "program": "dft", "energy_above_hull_meV_per_atom": 0, "magnetic_order": "antiferromagnetic"}, "notes_on_the_results": {"notes": ["By Löwdin's projections in the DFT code, Ir's d orbitals hold 6.50 electrons, and dxy + dx²−y² − (dxz + dyz)/2 − dz² is −0.06, with z along the axis of Vzz. These counts move charge from anions to cations, so they compare only between sites with like neighbours, and to about 0.03 electron. A positive imbalance makes Vzz more positive, but uneven p orbitals, which aren't counted, often outweigh it.", "The gradient at Ir is less sure than the known error says.", "At Rb1, Rb2, Na, O1 and O2, a coarser mesh of k-points may change the gradient by up to a quarter, or by 0.04 × 10²¹ V/m² where it is small.", "The remaining notes are on the crystal's structure and ground state.", "The Ir ions lie on a symmetry axis and, by a rough count from the net moment, may have their d level partly filled. Uniform strains that split it led to no clearly lower state, but no run started from a Jahn–Teller distortion that alternates from ion to ion. So r²SCAN could have missed a gap that needs such a distortion, or an order of the orbitals or charges.", "The ground state's Fermi level lies about 0.1 eV above a gap of about 0.3 eV, with 2 electrons between them for every 30 atoms."]}, "run_times": {"this_property": ["r²SCAN single point with electric field gradients (30 atoms, 324 k-points, spin-polarised): 8.5 min on 4 vCPUs (Intel Xeon).", "r²SCAN single point with electric field gradients on a coarser k-mesh as a check (30 atoms, 147 k-points, spin-polarised): 96 s on 4 vCPUs (Intel Xeon).", "r²SCAN single point (30 atoms, 256 k-points, spin-polarised): 73 s on 16 vCPUs (AMD EPYC).", "Together these used 60 vCPU-minutes."]}}